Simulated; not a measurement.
{"formula": "Rb2S", "space_group": "P6_3/mmc", "property": "dielectric response", "method": {"name": "r²SCAN perturbation theory for the field, and r²SCAN+rVV10 finite displacements for the vibrations, at 0 K", "program": "dft", "known_error": "In our tests against measurements, in r²SCAN, electronic permittivities of main-group and closed-shell compounds were typically 4% too high (65 crystals), and static ones under 20 were 4% off (85, mostly measured at room temperature)."}, "notes": ["The indices and the reflectance, at normal incidence, hold well below the gap and above the vibrations, and the polarisability is by Clausius and Mossotti's relation. A single permittivity is a mean over directions, and the single index and the reflectance follow from the mean electronic permittivity. The principal indices are listed lowest first, and the birefringence is their spread.", "Tensors have x along a and y in the plane of a and b, and a Born tensor is that of the atom at its site's listed position, with a row for each direction of the field. An element's sites are numbered in the structure's order.", "The listed frequencies are harmonic, at Γ and transverse, with each degenerate set given once. Stability away from Γ wasn't calculated.", "The remaining notes are on the crystal's structure and ground state.", "A real form can lie above another if it is made at high pressure or temperature. DFT can also misrank two forms, as r²SCAN puts rutile above anatase, and hcp Co above bcc.", "The gap in r²SCAN+rVV10 is typically 20 to 30% too narrow, by our tests."], "values": {"static_permittivity": 13.7, "electronic_permittivity": 3.52, "ionic_permittivity": 10.2, "refractive_index": 1.88, "principal_refractive_indices": [1.847, 1.892, 1.892], "birefringence": 0.045, "reflectance_below_the_gap": 0.093, "electronic_polarisability_Å3_per_formula_unit": 10.4, "static_permittivity_tensor": [[9.64, 0, 0], [0, 9.64, 0], [0, 0, 21.8]], "electronic_permittivity_tensor": [[3.58, 0, 0], [0, 3.58, 0], [0, 0, 3.41]], "born_charges_e": [{"site": "Rb1", "mean": 1.19, "tensor": [[1.27, 0, 0], [0, 1.27, 0], [0, 0, 1.03]]}, {"site": "Rb2", "mean": 1.02, "tensor": [[0.98, 0, 0], [0, 0.98, 0], [0, 0, 1.09]]}, {"site": "S", "mean": -2.21, "tensor": [[-2.25, 0, 0], [0, -2.25, 0], [0, 0, -2.12]]}], "infrared_active_frequencies_cm-1": [51, 75, 76, 176], "permittivity_that_each_adds": [1.95, 4.19, 2.38, 1.66], "other_optical_frequencies_cm-1": [47, 61, 77, 101, 141, 182], "highest_polar_longitudinal_frequency_cm-1": 236}, "structure": {"cell": {"a": 5.501, "c": 7.243}, "sites": [["Rb", "2a", 0, 0, 0], ["Rb", "2c", "1/3", "2/3", 0.25], ["S", "2d", "1/3", "2/3", 0.75]], "relaxed_in": "r²SCAN+rVV10", "starting_structure": "a calculated one from the Materials Project"}, "ground_state": {"method": "r²SCAN+rVV10", "program": "dft", "energy_above_hull_meV_per_atom": 29, "magnetic_order": "none"}, "notes_on_the_results": {"notes": ["Of the 10.2 that the ions add to the mean permittivity, 4.19 comes from the vibration at 75 cm⁻¹ (kinetic energy 70% S and 30% Rb), 2.38 from that at 76 cm⁻¹ (86% Rb and 14% S) and 1.95 from that at 51 cm⁻¹ (86% Rb and 14% S). The polar vibrations' mean frequency, weighted by what each adds and taken over inverse squares, is 72 cm⁻¹.", "The lowest optical vibration's kinetic energy is 100% Rb, and the highest one's 79% S and 21% Rb.", "The structure's symmetry forbids piezoelectricity.", "The remaining notes are on the crystal's structure and ground state.", "The crystal lies 29 meV per atom above another structure of this formula, a measured one (COD 9009068) in space group Fm-3m."]}, "run_times": {"this_property": ["r²SCAN+rVV10 finite-difference Γ-point phonons with their ground state (6 atoms, 100 k-points): 18 s on 16 vCPUs (Intel Xeon).", "r²SCAN DFPT permittivity and Born charges with their ground state (6 atoms, 100 k-points, further k-points of its own for the field's response): 50 s on 4 vCPUs (Intel Xeon).", "Together these used 8.1 vCPU-minutes."]}}